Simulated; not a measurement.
{"formula": "ZnAs2O4", "space_group": "P4_2/mbc", "property": "lattice thermal conductivity", "of": {"temperature_K": 600}, "method": {"name": "the phonons' Boltzmann equation with three-phonon, four-phonon and isotope scattering, and wave-like tunnelling between branches, on forces from r²SCAN", "program": "The DFT code, phono3py 4.13 and FourPhonon 1.3, with our own scripts for the force constants", "known_error": "In our test of r²SCAN near 300 K on 7 crystals with such strongly damped phonons, it was typically a factor of 1.4 from the measured value, and mostly too low."}, "notes": ["The crystal is taken as perfectly ordered, and any mixing of its elements on one kind of site, as in a solid solution, would usually lower the conductivity, and greatly if their masses differ widely.", "The conductivity is a mean over directions, for the perfect lattice as it is at 0 K, whether or not that survives to this temperature.", "The force constants were fitted to the forces in 50 randomly displaced supercells, with Born charges found by perturbation theory with r²SCAN.", "The strongest bonds set the cubic forces' share, which says little of a loosely held atom.", "The carriers' medians are weighted by the heat that each mode carries, and that of the free path needn't be the product of the other two. These medians follow whichever modes still carry the heat, so more scattering can raise them.", "The carriers' speed along a direction is only its part that way, and the figures that name no direction are of the mean.", "Branches are counted from the lowest at each wavevector.", "The phonons' mesh has 225 wavevectors, and a listed mode's share of the heat is that of all its equivalent wavevectors together. The modes nearest Γ also stand for the longer waves that the mesh misses, so their shares, and those of the lowest frequencies, depend on the mesh. The four-phonon rates are sampled at random, so the lifetime and share of a mode that is scattered mostly that way can be far off.", "Tunnelling between branches is in the conductivity, and is left out of the shares of the heat and of the medians.", "An element's sites are numbered in the order in which the structure lists them.", "Wavevectors q are in the reciprocal axes of the conventional cell.", "The remaining notes are on the crystal's structure and ground state.", "The gap in r²SCAN is typically 20 to 30% too narrow, by our tests."], "caution": "Some of these results are doubtful; see the notes after them.", "structure": {"cell": {"a": 8.404, "c": 5.656}, "sites": [["Zn", "4d", 0, 0.5, 0.25], ["As", "8h", 0.1698, 0.1911, 0], ["O", "8g", 0.1871, 0.6871, 0.25], ["O", "8h", 0.137, 0.3955, 0]], "relaxed_in": "r²SCAN", "starting_structure": "a calculated one from the Alexandria database"}, "values": {"conductivity_W_per_m_K": 1.7, "conductivity_by_axis_W_per_m_K": {"a": 1.2, "b": 1.2, "c": 2.6}, "isotopically_pure_conductivity_W_per_m_K": 1.7, "conductivity_in_100_nm_grains_W_per_m_K": 1.5, "conductivity_by_axis_within_one_100_nm_grain_W_per_m_K": {"a": 1.1, "b": 1.1, "c": 2.4}, "frequency_below_which_heat_is_carried_in_100_nm_grains_cm-1": {"50%": 57, "90%": 456}, "percent_of_heat_by_the_lowest_three_branches_in_100_nm_grains": 52, "lattice_thermal_diffusivity_mm2_per_s": 0.62, "isochoric_heat_capacity_MJ_per_m3_K": 2.71, "heat_carriers": {"median_free_path_nm": 7.0, "median_speed_km_per_s": 2.4, "median_lifetime_ps": 2.9, "percent_of_heat_capacity_that_carries_half_the_heat": 1.1}, "heat_carriers_along_the_best_direction": {"median_speed_km_per_s": 2.1, "median_lifetime_ps": 2.0, "percent_of_heat_capacity_that_carries_half_the_heat": 1.2}, "heat_carriers_along_the_worst_direction": {"median_speed_km_per_s": 1.8, "median_lifetime_ps": 3.4, "percent_of_heat_capacity_that_carries_half_the_heat": 0.4}, "frequency_below_which_heat_is_carried_cm-1": {"50%": 48, "90%": 422}, "percent_of_heat_by_frequency_cm-1": {"0 to 100": 66, "100 to 200": 13, "200 to 300": 8, "300 to 400": 2, "400 to 500": 5, "500 to 600": 3, "over 600": 3}, "percent_of_heat_by_branch": {"1": 27, "2": 17, "3": 14, "4": 3, "5": 1, "6": 0, "7 to 84": 37}, "modes_that_carry_the_most_heat": [{"branch": 3, "at": "q = (0, 0, 1/9)", "equivalent_wavevectors": 2, "frequency_cm-1": 37, "speed_km_per_s": 5.5, "lifetime_ps": 14, "percent_of_heat": 5.3}, {"branch": 1, "at": "q = (1/5, 0, 0)", "equivalent_wavevectors": 4, "frequency_cm-1": 20, "speed_km_per_s": 2.5, "lifetime_ps": 23, "percent_of_heat": 4.6}, {"branch": 3, "at": "q = (1/5, 0, 1/9)", "equivalent_wavevectors": 8, "frequency_cm-1": 46, "speed_km_per_s": 4.5, "lifetime_ps": 3.8, "percent_of_heat": 3.9}, {"branch": 1, "at": "q = (1/5, 1/5, 1/9)", "equivalent_wavevectors": 8, "frequency_cm-1": 22, "speed_km_per_s": 2.2, "lifetime_ps": 14, "percent_of_heat": 3.2}, {"branch": 1, "at": "q = (1/5, 0, 1/9)", "equivalent_wavevectors": 8, "frequency_cm-1": 28, "speed_km_per_s": 2.6, "lifetime_ps": 8.8, "percent_of_heat": 3.1}, {"branch": 2, "at": "q = (0, 0, 1/9)", "equivalent_wavevectors": 2, "frequency_cm-1": 17, "speed_km_per_s": 2.6, "lifetime_ps": 30, "percent_of_heat": 2.4}, {"branch": 1, "at": "q = (0, 0, 1/9)", "equivalent_wavevectors": 2, "frequency_cm-1": 17, "speed_km_per_s": 2.6, "lifetime_ps": 30, "percent_of_heat": 2.4}, {"branch": 1, "at": "q = (2/5, 1/5, 1/9)", "equivalent_wavevectors": 16, "frequency_cm-1": 35, "speed_km_per_s": 2.9, "lifetime_ps": 3.7, "percent_of_heat": 2.3}], "heat_capacity_weighted_anharmonic_linewidth_percent_of_frequency": 7.5, "that_linewidth_without_four_phonon_scattering_percent": 4.9, "cubic_forces_at_classical_thermal_displacements_percent_of_harmonic": 22, "four_phonon_percent_of_heat_carrying_phonons_scattering": 28, "tunnelling_percent_of_conductivity": 32}, "ground_state": {"method": "r²SCAN", "program": "dft", "energy_above_hull_meV_per_atom": 20, "magnetic_order": "none"}, "notes_on_the_results": {"notes": ["The conductivity would be 32% higher without four-phonon scattering, and unchanged in the relaxation-time approximation.", "Our own correction for the longest sound waves, which phono3py's mesh samples poorly, gives 8% of the conductivity.", "The grains' walls are taken to scatter every phonon. The conductivity in grains includes 0.54 W/(m K) of tunnelling, which was calculated again with the walls' scattering added to the modes' widths. The values by axis within one grain include tunnelling.", "Tunnelling isn't calculated again for the mean values without four-phonon scattering and with one isotope of each element, but is held at 0.54 W/(m K).", "By the fitted force constants, the lowest optical mode at Γ is 50 cm⁻¹, moving the atoms mostly perpendicular to c, with 71% of its kinetic energy on As and 29% on O (20% on O1); and the lowest mode of the waves that double the cell, at M, is 28 cm⁻¹, moving the atoms mostly perpendicular to c, with 42% of its kinetic energy on As, 37% on Zn and 21% on O (12% on O2). Under 40 cm⁻¹ the fit can be off by tens of cm⁻¹, and can hide a weak instability. A mode can be low because its atoms are heavy, so these shares needn't show which atom is held most loosely.", "At 600 K its phonons are strongly damped. Heat then also shifts their frequencies, which is left out, and can change the value by a third or more.", "A separate calculation of its harmonic spectrum, by frozen waves, found no imaginary mode at its own wavevectors.", "The remaining notes are on the crystal's structure and ground state.", "The crystal lies 20 meV per atom above another structure of this formula, a measured one (COD 9001071) in space group P2_1/c."]}, "run_times": {"this_property": ["Drawing of randomly displaced supercells: 3 s on 4 vCPUs (AMD EPYC).", "r²SCAN single point, 54 runs: from 8 s (84 atoms, 3 k-points) to 61 s (140 atoms, 3 k-points) on 16 vCPUs, summing to 16 min.", "r²SCAN DFPT permittivity and Born charges with their ground state (28 atoms, 24 k-points, further k-points of its own for the field's response): 16 s on 16 vCPUs (AMD EPYC).", "phono3py and FourPhonon, phonon Boltzmann transport with three-phonon scattering and randomly sampled four-phonon processes, after a fit of force constants to given forces (28 atoms, 225 three-phonon q-points): 4.8 min on 16 vCPUs (Intel Xeon).", "Together these used 5.7 vCPU-hours."]}}